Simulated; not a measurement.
{"formula": "ScZrAs2", "space_group": "R-3m", "property": "Bader charges", "method": {"name": "r²SCAN, with Bader's analysis of the density", "program": "our DFT code", "known_error": "In our tests on over 100 crystals, our DFT code's and VASP's mean charges of an element differed by 0.01 e in the median, and by about 0.3 e at most, in perchlorates, where our DFT code's match a calculation with all the electrons."}, "notes": ["A Bader charge is not an oxidation state: in a salt it's usually smaller, and in an alloy it also counts how the atoms share the space.", "Our own script averages the atoms' charges, and gives any maximum of the density on a bond between two like atoms of a non-metal or metalloid to those atoms.", "Electrons between the atoms, as in an electride, count as an atom's unless the density has a maximum there."], "values": {"mean_charges_e": {"Sc": 1.64, "Zr": 1.73, "As": -1.68}, "mean_basin_volumes_Å3": {"Sc": 11.0, "Zr": 14.4, "As": 27.9}}, "structure": {"cell": {"a": 3.851, "c": 19.003}, "sites": [["Sc", "3a", 0, 0, 0], ["Zr", "3b", 0, 0, 0.5], ["As", "6c", 0, 0, 0.2507]], "relaxed_in": "r²SCAN", "starting_structure": "a calculated one from the Alexandria database"}, "ground_state": {"method": "r²SCAN", "program": "our DFT code", "energy_above_hull_meV_per_atom": 14, "magnetic_order": "none"}, "run_times": {"this_property": ["Our DFT code, r²SCAN single point with Bader charges (4 atoms, 2,916 k-points): 16 s on 4 vCPUs (AMD EPYC)."]}}